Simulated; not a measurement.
{"subject": "Segregation of O as an interstitial to the coincidence interface of tetragonal MoSi2(110) with two sheets of graphene", "series": ["Guests as interstitials at the coincidence interface of tetragonal MoSi2(110) with two sheets of graphene, in which the guest changes", "O as an interstitial at the interfaces of MoSi2 (C11b), in which the other material or the faces that meet changes"], "method": "Plane-wave PAW r²SCAN+rVV10, at a cutoff of 540 eV, with no spin–orbit coupling, zero-point energy or entropy. The periodic cell has 124 sites and one guest for every 0.71 nm² of the interface, 9.0 Å from its images. Its size is fixed, and its second interface, whose atoms are held, is 14.6 Å away across the MoSi2. The learned potential PET-MAD proposed forms at the interface from 66 starts. r²SCAN+rVV10 relaxed 14 of those forms, mostly the likeliest to be lowest. The perfect crystal, in a cell of 81 sites, was searched likewise. Throughout, the perfect crystal included, the guest is an added atom. It may prefer another sort of site, which isn't compared here. A guest beside a vacancy wasn't tried, and a large one may lie lower there. Nor was it tried on the sites of the C or inside that, where it may lie lower. Relaxations ran to 0.015 eV/Å, looser than the program's default, on 6 k-points with a Gaussian smearing of 0.25 eV. Each energy is a single point on 36 k-points, at a smearing of 0.15 eV, with a search for lower electronic states, extrapolated to no smearing. In those the program solves a few k-points and interpolates to the rest, which isn't its default, and the search's trials take a coarser mesh. The other cells' meshes are about as dense. The other methods are such single points on r²SCAN+rVV10's lowest structures, scaled to their own volume of MoSi2: rev-vdW-DF2 (510 eV, lengths × 1.0065) and RPBE+D4 (510 eV, lengths × 0.9919). Neighbours are an element's atoms up to 1.25 times as far as its nearest. A segregation energy is a form's energy less that of the guest's lowest form in the perfect crystal, so a negative one means that the interface binds it. The perfect crystal's lowest form was also relaxed in r²SCAN in a cell of 432 sites. That changes its lowest energy by -0.08 eV in r²SCAN, -0.08 eV in RPBE and -0.09 eV in rev-vdW-DF2, and the segregation energies count from there. r²SCAN+rVV10 takes r²SCAN's change. RPBE+D4 takes RPBE's change. Whether the guest would dissolve or precipitate isn't tested.", "known_errors": "In our tests on 6 cases at interfaces, twice the area moved the lowest segregation energy by 0.04 eV on average (8% of the mean size, and at most 0.11 eV), and the change in the work of separation by 0.07 eV on average (8% of the mean size, and at most 0.18 eV). Harder searches on other potentials found a form over 0.05 eV lower, in the bulk or at the interface, in none of 20 random cases, and on the faces in 4 of 20. None of those tests had a compound wire or SiO2. An added guest in a conducting compound has many forms. In MoSi2 and WSi2 a defect's energy can converge slowly with the cell's size. So a weak binding's sign may differ at a lower coverage. ", "lab_check": "Too few measurements could be compared to pass or fail our segregation energies at interfaces. Against the only one, a loosely measured enthalpy at Al's interface with Al₂O₃, r²SCAN bound the guest too weakly, by 57% of the measured size.", "clean_interface": {"method": "r²SCAN+rVV10", "surface_cells_of_wire_and_partner": [4, 13], "angle_between_their_shortest_lattice_vectors_deg": 13.9, "wire_strain_percent": 0, "partner_principal_strains_percent": [2.1, 1.8], "wire_thickness_A": 14.6, "partner_thickness_A": 6.7, "wire_atoms_in_a_full_layer": 12, "wire_atoms_added_at_the_interface": 0, "wires_outer_layers": [{"atoms": 12, "spacing_from_the_partners_first_layer_A": 3.38}], "pairs_across_the_interface": {"Mo-C": {"shortest_A": 3.4}, "Si-C": {"shortest_A": 3.37}}, "work_of_separation_J_m2": 0.48, "work_of_parting_one_layer_within_the_wire_J_m2": 4.67, "found_by": "learned potentials' searches over translations and the number of the wire's formula units, with the lowest forms relaxed in r²SCAN+rVV10. The orientation and termination were chosen, and the interface was kept sharp."}, "in_the_perfect_crystal": [{"form": "interstitial", "r²SCAN+rVV10": {"nearest_site_of_the_clean_cell_A": 1.65, "guest_to_neighbours_A": {"Si": [1.79, 1.79], "Mo": [2.04, 2.04]}, "guest_Voronoi_volume_A3": 8.7, "largest_move_of_the_host_A": 0.22, "guest_Bader_charge_e": -1.67}}, {"form": "interstitial", "r²SCAN+rVV10": {"nearest_site_of_the_clean_cell_A": 1.19, "guest_to_neighbours_A": {"Si": [1.59, 1.74], "Mo": [1.98]}, "guest_Voronoi_volume_A3": 9.4, "largest_move_of_the_host_A": 0.44, "guest_Bader_charge_e": -1.73, "above_the_lowest_eV": 0.17}}], "at_the_interface": [{"form": "interstitial, 0.6 Å from the plane", "such_places_per_nm2": 1.42, "r²SCAN+rVV10": {"nearest_site_of_the_clean_cell_A": 1.65, "guest_to_neighbours_A": {"Si": [1.77, 1.78], "Mo": [2.29]}, "guest_Voronoi_volume_A3": 12.9, "largest_move_of_the_host_A": 0.18, "guest_Bader_charge_e": -1.61, "segregation_energy_eV": -4.38}}, {"form": "interstitial, 0.6 Å from the plane", "such_places_per_nm2": 1.42, "r²SCAN+rVV10": {"nearest_site_of_the_clean_cell_A": 1.67, "guest_to_neighbours_A": {"Si": [1.77, 1.78], "Mo": [2.26]}, "guest_Voronoi_volume_A3": 12.8, "largest_move_of_the_host_A": 0.16, "guest_Bader_charge_e": -1.61, "segregation_energy_eV": -4.36}}, {"form": "interstitial, 0.6 Å from the plane", "such_places_per_nm2": 1.42, "r²SCAN+rVV10": {"nearest_site_of_the_clean_cell_A": 1.64, "guest_to_neighbours_A": {"Si": [1.76, 1.78], "Mo": [2.35, 2.82]}, "guest_Voronoi_volume_A3": 13.1, "largest_move_of_the_host_A": 0.25, "guest_Bader_charge_e": -1.61, "segregation_energy_eV": -4.35}}, {"form": "interstitial, 0.6 Å from the plane", "such_places_per_nm2": 1.42, "r²SCAN+rVV10": {"nearest_site_of_the_clean_cell_A": 1.66, "guest_to_neighbours_A": {"Si": [1.78, 1.78], "Mo": [2.25]}, "guest_Voronoi_volume_A3": 13.2, "largest_move_of_the_host_A": 0.19, "guest_Bader_charge_e": -1.6, "segregation_energy_eV": -4.34}}, {"form": "interstitial, 0.9 Å from the plane", "such_places_per_nm2": 1.42, "r²SCAN+rVV10": {"nearest_site_of_the_clean_cell_A": 1.53, "guest_to_neighbours_A": {"Si": [1.74, 1.75]}, "guest_Voronoi_volume_A3": 12.9, "largest_move_of_the_host_A": 0.24, "guest_Bader_charge_e": -1.62, "segregation_energy_eV": -4.34}}, {"form": "interstitial, 0.9 Å from the plane", "such_places_per_nm2": 1.42, "r²SCAN+rVV10": {"nearest_site_of_the_clean_cell_A": 1.53, "guest_to_neighbours_A": {"Si": [1.74, 1.75]}, "guest_Voronoi_volume_A3": 12.6, "largest_move_of_the_host_A": 0.24, "guest_Bader_charge_e": -1.63, "segregation_energy_eV": -4.34}}], "lowest_form": {"segregation_energy_eV": {"r²SCAN+rVV10": -4.38, "rev-vdW-DF2": -3.86, "RPBE+D4": -4.37}, "agreement": "The methods agree on the sign. In r²SCAN+rVV10, rev-vdW-DF2 and RPBE+D4 the interface binds the guest. They span 0.52 eV, or 12% of the largest."}, "cohesion": {"method": "The cell is parted between its two materials by 13 Å of vacuum, with a dipole correction, and relaxed. The change in the work of separation is the guest's energy on the faces less that in its lowest form at the interface (Rice and Wang's measure), so a positive one strengthens it and a negative one embrittles it. This is ideal brittle parting, with no plasticity, and it matters only as far as the guest gathers there. r²SCAN+rVV10 relaxed 4 of the potential's forms on the faces. The two materials stay joined at the cell's second interface.", "lab_check": "This sort missed its lab check, of the sign of a guest's effect on adhesion. With the guest in the lowest form that counted on either face, r²SCAN (in some cases r²SCAN+rVV10) had the right sign in 12 of 13 cases where it lowers a measured adhesion, and in 6 of 11 where it raises one (3 of 11 before we found values on oxides' faces unsound, and stopped counting them). With the guest kept on the wire's face those were 9 of 13 and 9 of 11. Most of the measurements are loose, and a bare face can be far more reactive than a real one.", "with_the_guest_on_the_face_of_the_wire": {"form": "added, 1.1 Å beyond the outermost plane of the face of MoSi2", "r²SCAN+rVV10": {"guest_to_neighbours_A": {"Si": [1.78, 1.78]}, "largest_move_of_the_host_A": 0.13, "guest_Bader_charge_e": -1.59, "change_in_work_function_eV": 0.18, "segregation_energy_eV": -4.7}, "change_in_work_of_separation_eV_per_guest": {"r²SCAN+rVV10": -0.32, "rev-vdW-DF2": -0.3, "RPBE+D4": -0.48}, "at_this_coverage": {"r²SCAN+rVV10": {"J_m2": -0.07, "percent_of_the_clean_work": -15.1}}, "agreement": "The methods agree on the sign. In r²SCAN+rVV10, rev-vdW-DF2 and RPBE+D4 it lowers the work of separation of the interface. They span 0.18 eV, or 38% of the largest."}, "with_the_guest_on_the_face_of_the_other_material": {"form": "added, 1.5 Å beyond the outermost plane of the face of C", "r²SCAN+rVV10": {"guest_to_neighbours_A": {"C": [1.44, 1.44]}, "largest_move_of_the_host_A": 0.31, "guest_Bader_charge_e": -0.88, "change_in_work_function_eV": 0.54, "segregation_energy_eV": -0.2}, "change_in_work_of_separation_eV_per_guest": {"r²SCAN+rVV10": 4.18, "rev-vdW-DF2": 3.93, "RPBE+D4": 4.05}, "at_this_coverage": {"r²SCAN+rVV10": {"J_m2": 0.95, "percent_of_the_clean_work": 197.7}}, "agreement": "The methods agree on the sign. In r²SCAN+rVV10, rev-vdW-DF2 and RPBE+D4 it raises the work of this parting, which isn't the easiest. They span 0.25 eV, or 6% of the largest."}}, "structure": {"about": "The lowest form at the interface, relaxed in r²SCAN+rVV10, in Å, from the guest outwards. The interface is normal to z.", "cell": [[9.019, 0.0, 0.0], [4.488, 7.823, 0.0], [0.143, -0.216, 21.327]], "atoms": "O 0.00 0.00 0.00; Si -0.98 -0.96 -1.11; Si 1.34 0.38 -1.11; Mo -0.98 1.73 -1.14; C 0.92 -0.50 2.48; C 0.57 0.90 2.48; C -0.12 -1.50 2.46; C -0.82 1.30 2.45; Mo 1.35 -2.30 -1.13; C -1.50 -1.10 2.43; C -1.86 0.30 2.43; Mo 0.17 -0.26 -3.30; Si -3.24 0.39 -1.04; Si 1.31 3.02 -1.03; C 2.31 -0.90 2.44; C 1.60 1.90 2.44; C 0.23 -2.91 2.42; C -1.17 2.71 2.42; Si -0.95 -3.57 -1.04; Si 3.60 -0.93 -1.04; Si -2.08 1.06 -3.28; Mo -3.18 -2.21 -1.12; Si 0.14 2.35 -3.28; Mo 3.53 1.68 -1.13; C -2.54 -2.11 2.40; C -3.25 0.70 2.41; C 3.00 1.50 2.40; C 3.35 0.10 2.42; Si -2.10 -1.58 -3.32; Si 2.44 1.06 -3.32; C 2.66 -2.31 2.41; C 1.26 3.31 2.42; Si 0.20 -2.87 -3.28; Si 2.42 -1.58 -3.28; C 1.62 -3.31 2.41; C -0.13 3.71 2.42; C -0.81 -3.91 2.40; C -2.56 3.11 2.41; C -2.19 -3.51 2.41; C -3.93 -1.71 2.40; C -4.28 -0.30 2.41; C 4.03 2.51 2.39; Mo -2.10 3.66 -3.36; Mo -4.34 -0.26 -3.31; Mo 2.42 3.65 -3.31; C -0.52 -0.01 5.67; Si -0.94 -0.91 -5.57; Si 1.29 0.38 -5.57; C 0.87 -0.41 5.68; C -0.87 1.40 5.65; Mo -0.95 1.68 -5.56; C -1.55 -1.01 5.66; C 1.91 0.60 5.67; C 1.22 -1.81 5.66; Mo 1.30 -2.21 -5.57; Si -4.31 -2.86 -3.29; C 0.17 2.40 5.66; C -4.97 -2.71 2.40; Si 4.66 2.33 -3.29; C 1.56 2.00 5.67; C -1.20 -2.41 5.66; C 5.42 2.11 2.40; C 0.19 -2.81 5.66; C -2.25 1.80 5.65; C -2.94 -0.61 5.65; Si -3.22 0.39 -5.56; Si 1.30 3.00 -5.56; C 3.30 0.20 5.65; C -3.29 0.80 5.65; Si -5.46 -3.54 -1.11; C 2.61 -2.21 5.66; Si 5.82 2.98 -1.11; Si -0.95 -3.53 -5.56; Si 3.56 -0.91 -5.56; Mo -3.20 -2.22 -5.56; Mo 3.55 1.69 -5.56; C -0.18 3.80 5.66; C 3.65 -1.21 5.66; C 2.60 3.00 5.69; C -2.24 -3.41 5.67; C -3.98 -1.61 5.66; C 4.34 1.20 5.64; C -3.63 -3.02 5.66; C 3.99 2.60 5.66; Mo 0.17 -0.26 -7.82; Si -2.08 1.04 -7.81; Si 0.16 2.34 -7.81; Si -2.08 -1.57 -7.82; Si 2.43 1.04 -7.81; Si 0.19 -2.87 -7.81; Si 2.42 -1.57 -7.81; C 5.03 3.61 5.66; Si -5.46 -3.53 -5.56; Si 5.81 3.00 -5.56; Mo -2.09 3.65 -7.82; Mo -4.34 -0.26 -7.81; Mo 2.42 3.65 -7.81; C -6.05 -3.61 5.68; Mo 0.32 -0.47 9.07; C 6.41 3.20 5.68; Si 0.28 2.11 9.01; Si -1.91 0.84 9.03; Si -4.32 -2.87 -7.82; Si 4.67 2.34 -7.82; Si -1.95 -1.81 9.03; Si 2.60 0.84 9.02; Si 0.35 -3.07 9.01; Si 2.55 -1.80 9.03; Mo -1.96 3.44 9.08; Mo -4.18 -0.49 9.08; Mo 2.57 3.43 9.07; Si -0.93 -0.91 -10.09; Si 1.29 0.38 -10.09; Mo -0.96 1.69 -10.05; Mo 1.31 -2.22 -10.05; Si -4.15 -3.08 9.03; Si 4.79 2.11 9.03; Si -3.22 0.38 -10.09; Si 1.31 3.00 -10.09; Si -0.96 -3.53 -10.09; Si 3.58 -0.91 -10.09; Mo -3.20 -2.22 -10.05; Mo 3.55 1.69 -10.05; Si -5.47 -3.53 -10.09; Si 5.82 3.01 -10.09"}, "run_times": ["r²SCAN+rVV10 stresses of the perfect crystal, for its lattice, in the DFT code (3 atoms): 45 s on 16 vCPUs (AMD EPYC).", "relaxations with the learned potential PET-MAD, which propose the guest's sites, 3 runs (81 to 124 atoms): 135 to 216 s each on 16 vCPUs (Intel Xeon).", "r²SCAN+rVV10 relaxation, 33 runs (81 to 125 atoms): 87 to 3,832 s each on 8 vCPUs (AMD EPYC, Intel Xeon).", "r²SCAN+rVV10 single point, with a search for lower electronic states, in the DFT code, 3 runs (81 to 82 atoms): 302 to 489 s each on 8 vCPUs (AMD EPYC).", "rev-vdW-DF2 stresses of the perfect crystal, for its lattice, in the DFT code (3 atoms): 36 s on 16 vCPUs (Intel Xeon).", "rev-vdW-DF2 single point, with a search for lower electronic states, in the DFT code, 4 runs (81 to 82 atoms): 156 to 485 s each on 8 vCPUs (AMD EPYC, Intel Xeon).", "RPBE+D4 stresses of the perfect crystal, for its lattice, in the DFT code (3 atoms): 41 s on 16 vCPUs (AMD EPYC).", "RPBE+D4 single point, with a search for lower electronic states, in the DFT code, 2 runs (81 to 82 atoms): 136 to 233 s each on 8 vCPUs (AMD EPYC).", "r²SCAN+rVV10 single point, with a search for lower electronic states, in the DFT code, 3 runs (124 to 125 atoms): 305 to 4,207 s each on 16 vCPUs (Intel Xeon, Intel Xeon 6975P-C).", "r²SCAN+rVV10 single point, with a search for lower electronic states, in the DFT code, 7 runs (124 to 125 atoms): 27 to 42 s each on one H200.", "rev-vdW-DF2 single point, with a search for lower electronic states, in the DFT code, 2 runs (124 to 125 atoms): 18 to 23 s each on one H200.", "RPBE+D4 single point, with a search for lower electronic states, in the DFT code, 2 runs (124 to 125 atoms): 16 s each on one H200.", "rev-vdW-DF2 single point, with a search for lower electronic states, in the DFT code, 3 runs (124 to 125 atoms): 250 to 784 s each on 16 vCPUs (AMD EPYC, Intel Xeon, Intel Xeon 6975P-C).", "RPBE+D4 single point, with a search for lower electronic states, in the DFT code, 3 runs (124 to 125 atoms): 329 to 685 s each on 16 vCPUs (Intel Xeon, Intel Xeon 6975P-C).", "r²SCAN relaxation (82 atoms): 105 s on 8 vCPUs (AMD EPYC).", "r²SCAN single point, with a search for lower electronic states, in the DFT code, 2 runs (81 to 82 atoms): 327 to 437 s each on 8 vCPUs (AMD EPYC).", "PBEsol stresses of the perfect crystal, for its lattice, in the DFT code (3 atoms): 20 s on 16 vCPUs (AMD EPYC).", "PBEsol single point, with a search for lower electronic states, in the DFT code, 2 runs (81 to 82 atoms): 200 to 253 s each on 8 vCPUs (AMD EPYC).", "RPBE stresses of the perfect crystal, for its lattice, in the DFT code (3 atoms): 19 s on 16 vCPUs (AMD EPYC).", "RPBE single point, with a search for lower electronic states, in the DFT code, 2 runs (81 to 82 atoms): 152 to 227 s each on 8 vCPUs (AMD EPYC).", "r²SCAN relaxation (433 atoms): 20 s on one H100.", "r²SCAN single point, with a search for lower electronic states, in the DFT code, 2 runs (432 to 433 atoms): 61 to 83 s each on one H100.", "PBEsol single point, with a search for lower electronic states, in the DFT code, 2 runs (432 to 433 atoms): 28 to 42 s each on one H100.", "RPBE single point, with a search for lower electronic states, in the DFT code, 2 runs (432 to 433 atoms): 34 to 42 s each on one H100.", "rev-vdW-DF2 single point, with a search for lower electronic states, in the DFT code, 2 runs (432 to 433 atoms): 29 to 45 s each on one H100."]}